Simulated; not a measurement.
{"formula": "MgZnSe2", "space_group": "P-4m2", "property": "a calculation that gave no result", "of": {"calculation": "a search for hops in a learned potential", "settings": {"ion": "Se", "by": "interstitial"}}, "method": {"name": "a search for hops in a learned potential, for the crystal as relaxed in r²SCAN+rVV10", "program": "UPET 0.3.1, and the DFT code"}, "notes": ["The remaining notes are on the crystal's structure and ground state.", "The gap in r²SCAN+rVV10 is typically 20 to 30% too narrow, by our tests."], "caution": "The crystal's structure or ground state is in some doubt; see the notes after the results.", "structure": {"cell": {"a": 4.08, "c": 5.817}, "sites": [["Mg", "1a", 0, 0, 0], ["Zn", "1c", 0.5, 0.5, 0.5], ["Se", "2g", 0, 0.5, 0.2629]], "relaxed_in": "r²SCAN+rVV10", "starting_structure": "an ordered model of a disordered alloy, made by putting other elements into a structure from the Materials Project or the Crystallography Open Database and relaxing it with the learned potential PET-OMat"}, "ground_state": {"method": "r²SCAN+rVV10", "program": "dft", "energy_above_hull_meV_per_atom": 30, "magnetic_order": "none"}, "notes_on_the_results": {"notes": ["No barrier is given for interstitial Se, since the learned potential PET-MAD lets the extra Se bond to another, as a neutral atom would and an ion wouldn't, so it may have missed the ion's own hops. So DFT had no sound path to calculate. The search ran in the learned potential PET-MAD, in a supercell of 64 atoms that repeats every 11.6 Å, with the crystal's lattice held. The interstitial and its saddles were then relaxed again in a cell of 256 atoms (20.0 Å), whose energies are given. The potential has no notion of charge. The interstitial can rest in several forms. Form A is a pair of Se atoms 2.41 Å apart that share one Se site. Form B, which is 0.55 eV higher, is a pair of Se atoms 2.40 Å apart that share one Se site. Energies are counted from the interstitial's lowest form. The interstitial's lowest hops are one from form A to form A, in which 3 atoms move together, by 1.67, 1.26 and 1.26 Å, with its saddle at 0.41 eV; one from form B to form B, in which 3 atoms move together, by 1.47, 1.21 and 1.21 Å, at 0.65 eV; one from form A to form B, of 1.64 Å, at 0.71 eV; one from form B to form B, in which 2 atoms move together, by 1.89 and 0.98 Å, at 0.94 eV; one from form B to form B, of 1.63 Å along a, at 0.98 eV. Of 36 candidate hops, 20 were followed to a saddle, and 12 of those proved to be several hops in a row. As the potential relaxes them, without DFT, the hops that it followed to a saddle cross the crystal along a, or along a like direction in a separate row at 0.41 eV. That figure doesn't count as a value. Every barrier, place, length and energy here, but the perfect crystal's, comes from structures that the learned potential relaxed and DFT didn't. In the supercell the potential has 0.41 eV for the saddle that limits its own easiest path, and on the same structures, with no atom moved, a second potential, PET-OMat, has 0.29 eV.", "The remaining notes are on the crystal's structure and ground state.", "Another structure of this formula, one from Alexandria in space group Pna2_1, lies 6 meV per atom below the crystal."]}, "run_times": {"this_calculation": ["The learned potential PET-MAD, relaxations and nudged elastic bands for an interstitial's hops (65 atoms, at least 20 paths, minima and saddles relaxed again with 257 atoms): 29 min on 16 vCPUs (Intel Xeon)."]}}